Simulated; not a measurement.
{"formula": "LiGaSi2O6", "space_group": "C2/c", "property": "spin–orbit splittings at the band edges", "method": {"name": "r²SCAN with spin–orbit coupling", "program": "dft", "known_error": "In our tests on 11 semiconductors with no atom heavier than tellurium, r²SCAN's split-off energies were typically 5% under the measured ones (in Carrier and Wei, arXiv:cond-mat/0403409), while its gaps are usually too narrow, and its spin splittings have had only one test against measurement (Sakano et al., arXiv:1205.3005)."}, "notes": ["The bands, and so the gap, were made self-consistent with spin–orbit coupling, with no atom moved.", "The crystal has an inversion, which with time reversal keeps every level twofold, so no band's spins are split.", "Coordinates of k are in the reciprocal axes of the conventional cell.", "The remaining notes are on the crystal's structure and ground state.", "The gap in r²SCAN is typically 20 to 30% too narrow, by our tests."], "values": {"r²SCAN_gap_without_the_coupling_eV": 5.38, "r²SCAN_gap_with_the_coupling_eV": 5.39, "valence_top_at": "near k = (0, 0.58, 0)", "conduction_bottom_at": "Γ", "valence_spin_splitting_meV": 0, "valence_spin_splitting_coefficient_α_eV_Å": 0, "conduction_spin_splitting_meV": 0, "conduction_spin_splitting_coefficient_α_eV_Å": 0}, "structure": {"cell": {"a": 9.563, "b": 8.594, "c": 5.274, "beta": 110.34}, "sites": [["Li", "4e", 0, 0.243, 0.25], ["Ga", "4e", 0, 0.5987, 0.25], ["Si", "8f", 0.2026, 0.0912, 0.7383], ["O", "8f", 0.114, 0.4159, 0.1444], ["O", "8f", 0.133, 0.2616, 0.6707], ["O", "8f", 0.1432, -0.0034, 0.4537]], "relaxed_in": "r²SCAN", "starting_structure": "a measured one from the Crystallography Open Database"}, "ground_state": {"method": "r²SCAN", "program": "dft", "energy_above_hull_meV_per_atom": 13, "magnetic_order": "none"}, "notes_on_the_results": {"notes": ["Without the coupling, neither edge is a threefold level that lies clear of the other bands, so no split-off energy is given."]}, "run_times": {"this_property": ["r²SCAN+SOC single point with band energies (20 atoms, 48 k-points, with a search for the band edges over many further k-points): 20 s on 16 vCPUs (AMD EPYC)."]}}